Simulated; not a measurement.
{"material": "amorphous C₆₉Si₂₂H₉ at 2.725 g/cm³", "family": "covalent amorphous films", "design": {"base": "C", "second": "Si", "second_percent": 22, "third": "H", "third_percent": 9, "fourth": null, "fourth_percent": 0, "packing": 98}, "nominal_atomic_percent": {"C": 69.0, "H": 9.0, "Si": 22.0}, "method": "One cell of this glass, which learned potentials quenched from the melt and DFT then relaxed. One cell's values scatter about the glass's. Springs hindered gas molecules from forming while it was hot, and where there is Si they also hinder any O from bonding to C or H. The density is an input. So fast a quench leaves far more dangling bonds than a real film has, and the composition may really crystallise or unmix. VASP then calculated the cells in r²SCAN+rVV10 at one k-point, without spin. A cell counts as relaxed if no force is over 0.15 eV/Å. A learned potential proposes how the ions follow a strain or a field, and directions in which it slides are pinned. That can leave one cell's modulus a fifth too high. The moduli are Voigt's averages, an upper bound. Neighbours are counted within 0.4 Å of the sum of their covalent radii but not across four-membered rings, and their means are over the atoms other than hydrogen. The mean bond length averages each kind of bond's median, and leaves out bonds to hydrogen. The formation energy is from the elements' crystals and molecules, whose runs had their own cutoff and k-meshes, with no correction. The electrons' responses are plain r²SCAN's. The spectrum is of independent electrons on a finer mesh, with the empty bands raised by HSE06's shift. The index is at 633 nm, from ε∞ in a finite field, with that spectrum's dispersion. A defect's absorption can pull a cell's index below √ε∞.", "check_against_measurements": {"summary": "Against measurements on deposited films, at their measured densities, this method's mean error, and its root-mean-square error in a change, were: Young's modulus 15% high and 31% (9 cases, and 4 with no value); index 31% high and 76% (10 cases, and 7 with no value); dielectric constant κ 4% low and 23% (13 cases, and 1 with no value). Over amorphous materials of all sorts, they were 1% high and 2% for 50 bond lengths, and 1% high and 13% for 53 coordination numbers. The index did no better than predicting no change. No formation energy or thermal conductivity was compared.", "properties": {"Young's modulus": {"bar": "missed, with an error in a change of 31%, against a bar of 22% and 143% for predicting no change", "least_change_taken_as_resolved": "37%"}, "dielectric constant κ": {"bar": "missed, with an error in a change of 23%, against a bar of 15% and 40% for predicting no change", "least_change_taken_as_resolved": "27%"}, "mean bond length": {"bar": "missed, with an error in a change of 2.7% among films, against a bar of 2% and 22% for predicting no change", "least_change_taken_as_resolved": "4%"}, "mean coordination number": {"bar": "missed, with an error in a change of 13% (15% among films), against a bar of 10% and 69% for predicting no change", "least_change_taken_as_resolved": "17%"}}, "failed": {"refractive index": "an error in a change of 76%, against a bar of 3.5% and 18% for predicting no change"}}, "atoms_in_the_cell": {"C": 75, "H": 10, "Si": 24}, "density_g_per_cm3": 2.725, "youngs_modulus_gpa": 305.667, "mean_coordination": 3.677, "mean_bond_length_angstrom": 1.731, "formation_energy_ev_per_atom": 0.446, "pressure_gpa": 2.962, "bulk_modulus_gpa": 183.537, "shear_modulus_gpa": 125.024, "hse06_gap_between_levels_at_gamma_ev": 0.564, "failures": ["It gave no response to a field. Its ε∞ was very uneven or far too large, as a level in the gap can make it, and is left out."], "structure_from_the_learned_potential": {"cubic_cell_side_angstrom": 9.885, "positions_angstrom": {"C": [[8.932, 6.99, 4.604], [2.438, 6.067, 0.472], [0.169, 7.494, 6.802], [5.373, 0.219, 2.736], [1.624, 5.879, 7.883], [8.258, 9.362, 0.739], [3.947, 7.281, 3.711], [8.129, 9.524, 8.108], [3.34, 1.609, 4.003], [3.017, 7.655, 4.628], [3.991, 4.049, 1.271], [2.835, 3.5, 7.077], [9.63, 1.643, 1.154], [7.378, 8.028, 0.623], [3.172, 4.284, 5.764], [0.184, 5.491, 8.03], [4.995, 6.288, 0.396], [9.203, 6.46, 7.55], [7.82, 6.47, 7.683], [9.848, 4.336, 8.684], [9.319, 6.555, 1.17], [9.651, 3.265, 4.528], [5.142, 7.109, 1.625], [9.031, 4.491, 4.31], [8.51, 0.088, 6.881], [4.674, 0.863, 1.512], [5.165, 6.571, 3.906], [3.834, 4.774, 8.772], [5.502, 3.754, 1.141], [7.983, 9.622, 4.414], [2.109, 8.745, 4.301], [7.34, 8.624, 3.571], [9.605, 5.704, 4.775], [6.051, 8.363, 1.28], [3.14, 2.918, 0.617], [8.038, 0.491, 9.368], [3.811, 5.328, 0.305], [1.494, 5.04, 1.104], [5.867, 6.465, 2.76], [1.488, 6.652, 6.483], [2.457, 1.417, 2.714], [0.997, 5.63, 5.481], [2.372, 4.518, 8.134], [6.542, 0.934, 9.383], [1.971, 6.832, 9.122], [4.789, 5.548, 7.856], [7.836, 6.631, 1.193], [9.164, 4.073, 1.449], [2.525, 6.792, 1.847], [3.244, 1.505, 1.348], [2.902, 7.22, 6.051], [9.033, 1.715, 9.582], [7.342, 6.289, 2.677], [0.607, 0.384, 1.284], [0.024, 5.334, 1.23], [1.191, 3.345, 4.689], [1.765, 4.526, 5.297], [2.215, 5.377, 2.473], [3.806, 7.529, 2.252], [9.247, 1.835, 4.656], [9.218, 7.94, 5.632], [1.699, 8.907, 2.907], [8.567, 9.153, 5.673], [0.392, 2.988, 1.519], [8.256, 0.994, 3.9], [0.197, 7.802, 1.373], [1.6, 3.57, 0.563], [1.258, 3.663, 8.968], [9.622, 9.084, 1.085], [1.416, 7.774, 2.077], [6.281, 9.065, 2.59], [5.622, 6.305, 5.254], [3.214, 4.249, 2.663], [7.909, 7.317, 3.653], [1.479, 0.286, 2.469]], "H": [[0.408, 8.36, 7.425], [1.584, 2.447, 5.17], [1.156, 8.584, 4.824], [1.526, 5.502, 3.295], [1.01, 7.279, 9.38], [5.972, 7.251, 5.698], [2.071, 2.772, 6.816], [3.654, 8.584, 2.031], [0.302, 1.254, 4.613], [6.473, 5.632, 5.304]], "Si": [[7.003, 3.144, 6.625], [7.223, 7.947, 8.539], [2.083, 0.542, 0.018], [4.139, 5.812, 6.218], [2.714, 0.405, 5.286], [5.363, 9.786, 6.27], [5.2, 9.612, 0.136], [5.02, 7.23, 8.681], [3.43, 8.8, 6.945], [8.001, 1.106, 2.05], [6.116, 2.045, 1.048], [1.695, 3.052, 2.881], [3.033, 8.475, 9.109], [5.716, 1.612, 7.849], [3.946, 2.922, 8.632], [5.128, 1.087, 4.288], [8.985, 1.864, 6.571], [0.669, 1.908, 8.384], [6.538, 5.12, 0.394], [8.422, 3.576, 9.584], [3.973, 3.501, 4.23], [7.813, 4.421, 2.954], [6.69, 5.049, 7.904], [6.276, 3.148, 4.342]]}}, "structure_relaxed_by_dft": {"cubic_cell_side_angstrom": 9.885, "positions_angstrom": {"C": [[8.966, 7.001, 4.589], [2.429, 6.076, 0.468], [0.181, 7.513, 6.818], [5.392, 0.235, 2.731], [1.627, 5.889, 7.882], [8.239, 9.356, 0.72], [3.955, 7.264, 3.717], [8.113, 9.547, 8.102], [3.355, 1.627, 4.003], [3.024, 7.638, 4.631], [3.987, 4.063, 1.277], [2.824, 3.513, 7.069], [9.61, 1.643, 1.172], [7.372, 8.017, 0.597], [3.162, 4.287, 5.752], [0.191, 5.475, 8.018], [4.985, 6.303, 0.386], [9.202, 6.468, 7.562], [7.833, 6.473, 7.723], [9.862, 4.326, 8.677], [9.32, 6.551, 1.172], [9.648, 3.272, 4.513], [5.148, 7.125, 1.618], [9.016, 4.498, 4.311], [8.536, 0.1, 6.884], [4.669, 0.862, 1.509], [5.179, 6.559, 3.901], [3.829, 4.761, 8.781], [5.52, 3.752, 1.156], [7.983, 9.618, 4.415], [2.138, 8.753, 4.317], [7.348, 8.614, 3.563], [9.61, 5.727, 4.762], [6.049, 8.354, 1.271], [3.136, 2.918, 0.625], [8.028, 0.494, 9.366], [3.804, 5.33, 0.309], [1.488, 5.038, 1.102], [5.868, 6.464, 2.747], [1.495, 6.653, 6.502], [2.467, 1.411, 2.713], [0.985, 5.631, 5.509], [2.38, 4.533, 8.134], [6.535, 0.963, 9.374], [1.963, 6.853, 9.12], [4.824, 5.506, 7.868], [7.837, 6.639, 1.19], [9.139, 4.068, 1.43], [2.523, 6.79, 1.854], [3.229, 1.497, 1.329], [2.916, 7.215, 6.054], [9.034, 1.705, 9.581], [7.342, 6.301, 2.665], [0.559, 0.384, 1.337], [0.02, 5.329, 1.222], [1.186, 3.357, 4.673], [1.752, 4.535, 5.294], [2.201, 5.372, 2.47], [3.805, 7.532, 2.254], [9.252, 1.834, 4.624], [9.235, 7.953, 5.638], [1.701, 8.905, 2.938], [8.562, 9.148, 5.679], [0.376, 2.985, 1.519], [8.248, 0.995, 3.906], [0.185, 7.806, 1.394], [1.594, 3.567, 0.568], [1.27, 3.664, 8.966], [9.594, 9.091, 1.111], [1.41, 7.781, 2.094], [6.311, 9.08, 2.566], [5.652, 6.29, 5.251], [3.214, 4.249, 2.652], [7.914, 7.321, 3.642], [1.476, 0.284, 2.485]], "H": [[0.437, 8.382, 7.436], [1.575, 2.452, 5.164], [1.174, 8.594, 4.834], [1.523, 5.477, 3.306], [1.002, 7.307, 9.377], [6.005, 7.236, 5.707], [2.038, 2.802, 6.818], [3.646, 8.591, 2.049], [0.312, 1.247, 4.565], [6.493, 5.597, 5.297]], "Si": [[7.037, 3.105, 6.628], [7.175, 7.977, 8.502], [2.059, 0.49, 0.05], [4.159, 5.8, 6.221], [2.65, 0.475, 5.339], [5.417, 9.782, 6.247], [5.172, 9.607, 0.128], [4.98, 7.217, 8.644], [3.476, 8.798, 6.927], [7.964, 1.091, 2.066], [6.094, 2.039, 1.052], [1.691, 3.036, 2.876], [3.055, 8.502, 9.073], [5.704, 1.61, 7.833], [3.932, 2.906, 8.607], [5.135, 1.075, 4.282], [9.035, 1.86, 6.578], [0.706, 1.874, 8.419], [6.521, 5.124, 0.417], [8.427, 3.558, 9.547], [3.958, 3.507, 4.233], [7.797, 4.428, 2.959], [6.719, 4.992, 7.922], [6.262, 3.147, 4.363]]}}, "run_times": ["melt and quenches on learned NEPs in LAMMPS, and an anneal on PET-MAD-S 1.6, 6 runs (109 to 110 atoms): 4,084 to 6,989 s each on 4 vCPUs (AMD EPYC, Intel Xeon).", "r²SCAN+rVV10 relaxation in VASP, 5 runs (109 to 110 atoms): 399 to 1,020 s each on 16 vCPUs (AMD EPYC).", "r²SCAN response to a field in VASP, with no result, 2 runs: 47 to 3,290 s each on 16 vCPUs (AMD EPYC).", "r²SCAN+rVV10 elastic constants in VASP, 5 runs (109 to 110 atoms): 341 to 798 s each on 16 vCPUs (AMD EPYC, Intel Xeon).", "HSE06 levels in VASP, 3 runs (109 to 110 atoms): 96 to 848 s each on 16 vCPUs (AMD EPYC).", "r²SCAN optical spectrum in VASP, 3 runs (109 to 110 atoms): 223 to 303 s each on 16 vCPUs (AMD EPYC, Intel Xeon).", "r²SCAN response to a field in VASP (109 atoms): 1,704 s on 16 vCPUs (AMD EPYC).", "r²SCAN+rVV10 force constants in VASP (109 atoms): 478 s on 16 vCPUs (AMD EPYC)."]}